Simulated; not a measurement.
{"formula": "Mg3Ga3Al", "space_group": "C2/m", "property": "Bader charges", "method": {"name": "r²SCAN, with Bader's analysis of the density", "program": "our DFT code", "known_error": "In our tests on over 100 crystals, our DFT code's and VASP's mean charges of an element differed by 0.01 e in the median, and by about 0.3 e at most, in perchlorates, where our DFT code's match a calculation with all the electrons."}, "notes": ["Sites are numbered by element in the order of the structure's list, and are given only where an element's atoms differ by 0.05 e or more.", "A Bader charge is not an oxidation state: in a salt it's usually smaller, and in an alloy it also counts how the atoms share the space.", "Our own script averages the atoms' charges, and gives any maximum of the density on a bond between two like atoms of a non-metal or metalloid to those atoms.", "Electrons between the atoms, as in an electride, count as an atom's unless the density has a maximum there."], "structure": {"cell": {"a": 10.211, "b": 4.211, "c": 13.51, "beta": 110.91}, "sites": [["Mg", "4i", 0.0059, 0, 0.3631], ["Mg", "4i", 0.1068, 0, 0.9244], ["Mg", "4i", 0.2377, 0, 0.2181], ["Ga", "4i", 0.3776, 0, 0.4383], ["Ga", "4i", 0.3847, 0, 0.9234], ["Ga", "4i", 0.4723, 0, 0.7694], ["Al", "4i", 0.2675, 0, 0.5895]], "relaxed_in": "r²SCAN", "starting_structure": "a calculated one from the Alexandria database"}, "values": {"mean_charges_e": {"Mg": 1.53, "Ga": -1.85, "Al": 0.96}, "charges_of_unlike_sites_e": {"Ga1": -1.95, "Ga2": -1.63, "Ga3": -1.96}, "mean_basin_volumes_Å3": {"Mg": 7.5, "Ga": 33.1, "Al": 13.8}}, "ground_state": {"method": "r²SCAN", "program": "our DFT code", "energy_above_hull_meV_per_atom": 39, "magnetic_order": "none"}, "run_times": {"this_property": ["Our DFT code, r²SCAN single point with Bader charges (14 atoms, 400 k-points): 25 s on 16 vCPUs (AMD EPYC)."]}}